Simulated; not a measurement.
{"molecule": "SiMe2(SiH3)", "what": "The cross section and rate for the ionisation of dimethyl(silyl)silicon by electrons, with its polarisability, in the gas", "formula": "C2H9Si2", "ligands": {"Me": "methyl", "SiH3": "silyl"}, "about": "Each species is calculated as one molecule in vacuum, in its lowest form found. Molecules are chosen to fill series, and some have never been made.", "series": ["The ions of MMe2(SiH3), in the gas", "The ions of Si(SiH3)X2, in the gas", "The ions of SiMe2X, in the gas", "The ions of SiMeₙ(SiH3), in the gas", "The ions of SiMe₃₋ₙ(SiH3)ₙ, in the gas"], "method": {"structure": "The lowest form found of the neutral, a doublet, from starts that the learned potential OrbMol-v2 proposed. It was relaxed in ωB97X-D3(BJ), in PySCF.", "cross_section": "The binary-encounter-Bethe (BEB) model of Kim and Rudd (Phys. Rev. A 50, 3954), a formula with no fitted constant, on the binding and kinetic energies of Hartree–Fock orbitals from PySCF 2.15.1. Those are in def2-TZVP. The level with the largest share (96%) of the orbital that ωB97X-D3(BJ)'s ion lacks is moved to ωB97M-V's vertical ionisation energy, as is any that lies above that, and the others keep Hartree–Fock's energies, which are often too deep. The rates depend strongly on those levels, so they're rougher than the peak. It's the total over all the ions that a collision gives, but leaves out excitation followed by autoionisation. Orbitals of like energies are listed together. Atoms beyond Ne have that basis uncontracted, and SBKJC core potentials, after Huo and Kim (Chem. Phys. Lett. 319, 576). Ionisation from those cores is left out.", "on_G₀W₀'s_levels": "The same sum, on ωB97X-D3(BJ)'s orbitals in that basis, with their binding energies from PySCF's G₀W₀ (density-fitted, by analytic continuation), and with no level moved. Each estimates a band of the photoelectron spectrum, without spin–orbit coupling, though beyond about 20 eV a real band often breaks up into satellites. Levels that DFT puts deeper than 40 eV only keep DFT's energies, and are marked so. A level's make-up is Löwdin's, in the free atoms' orbitals. Each spin has levels of its own, which only roughly stand for the ion's multiplets.", "dipole_and_polarisability": "ωB97M-V without its VV10 term, in PySCF, with all electrons in x2c-TZVPPall and diffuse functions. The polarisability is the electronic part alone, from the dipole in small static fields."}, "checks_against_measurements": ["On 13 measured peak cross sections of main-group molecules (etchants, CO2 and halides of Si, Ga, Ge and Sn), BEB on Hartree–Fock's levels is off by a mean of 1.54 Å² (20.6%), and it misses the limits that were set beforehand (20% in values, 50% in their differences, and 85% of those with the right sign). Its mean signed error is -9.8%, and its largest is 3.71 Å². Its differences between related molecules are 38% off, and 10 of the 11 that are clearly not zero have the right sign. On those 13, BEB on G₀W₀'s levels is off by 22.7%, and misses the limits too. On 7 more (alcohols, oxides of nitrogen and C2H2), which are too few to judge, the two are off by 12.5% and 20.6%, or 16.1% and 19.5% with a rough value for SiMe4.", "The rates, and the cross sections away from the peak, aren't checked.", "On 240 measured photoelectron bands up to 20 eV, of 50 small closed-shell molecules with no metal (matched in order), G₀W₀ is off by a mean of 0.24 eV (1.6%) and at most 1.0 eV, which passes the limit of 3% that was set beforehand. On 58 measured first bands of closed shells, many with heavy atoms, G₀W₀ is off by a mean of 0.15 eV (1.3%) and at most 0.5 eV, which passes the limit of 3% that was set beforehand. Radicals' aren't checked.", "On 16 measured polarisabilities (of hydrides, halides, three metallocenes and OsO4), ωB97M-V is off by a mean of 0.31 Å³ (3.6%), which passes the limit of 6% that was set beforehand, as do its trends. It had no case like this one, so this counts as unchecked."], "vertical_ionisation_energy_eV": {"ωB97M-V": 7.22, "PBE0-D3(BJ)": 7.4, "r²SCAN-D4": 7.46, "B2GP-PLYP-D3(BJ)": 7.31, "CCSD(T)": 7.38}, "Hartree–Fock_orbitals_[binding_eV,kinetic_eV,electrons]": [[8.2, 15.1, 1, "moved to the ionisation energy"], [10.6, 18.5, 1], [10.9, 19.6, 1], [12.0, 27.0, 2], [13.0, 14.8, 4], [14.9, 25.5, 4], [15.3, 23.8, 3], [15.5, 23.3, 1], [16.1, 18.4, 1], [17.0, 16.1, 1], [19.8, 9.1, 2], [25.2, 33.1, 2], [26.1, 29.5, 2], [305.1, 435.9, 4]], "BEB_cross_section_Å²": {"8 eV": 0.174, "10 eV": 0.613, "12 eV": 1.16, "15 eV": 2.67, "20 eV": 6.07, "30 eV": 10.6, "50 eV": 13.7, "70 eV": 13.9, "100 eV": 13.1, "200 eV": 9.83, "500 eV": 5.52, "1000 eV": 3.29}, "its_peak": {"eV": 63, "Å²": 14.0}, "BEB_rate_coefficient_for_Maxwellian_electrons_m³_per_s": {"kT = 2 eV": {"value": 7.7e-16, "with_the_methods'_highest_and_lowest_ionisation_energies": [6.8e-16, 7.7e-16]}, "kT = 3 eV": {"value": 4.5e-15, "with_the_methods'_highest_and_lowest_ionisation_energies": [4.1e-15, 4.5e-15]}, "kT = 5 eV": {"value": 2.4e-14, "with_the_methods'_highest_and_lowest_ionisation_energies": [2.3e-14, 2.4e-14]}, "kT = 10 eV": {"value": 1.1e-13, "with_the_methods'_highest_and_lowest_ionisation_energies": [1.1e-13, 1.1e-13]}}, "on_G₀W₀'s_levels": {"G₀W₀_levels_[binding_eV,kinetic_eV,electrons,make-up]": [[7.6, 15.4, 1, "74% Si 3p"], [10.1, 19.1, 1, "59% Si 3p"], [10.4, 19.8, 1, "56% Si 3p, 22% C 2p"], [11.3, 27.4, 2, "63% C 2p"], [12.4, 15.0, 4, "55% H 1s, 38% Si 3p"], [14.1, 26.0, 4, "58% C 2p, 37% H 1s"], [14.5, 23.9, 4, "57% C 2p, 34% H 1s"], [15.0, 17.9, 1, "44% C 2p, 28% Si 3s"], [15.5, 16.6, 1, "37% C 2p, 32% Si 3s"], [17.9, 9.2, 2, "53% Si 3s, 33% H 1s"], [22.3, 34.0, 2, "52% C 2s, 37% H 1s"], [22.9, 29.6, 2, "50% C 2s, 34% H 1s"], [279.2, 435.5, 4, "99% C 1s", "DFT's"]], "BEB_cross_section_Å²": {"8 eV": 0.0678, "10 eV": 0.453, "12 eV": 1.14, "15 eV": 3.04, "20 eV": 6.92, "30 eV": 11.9, "50 eV": 15.0, "70 eV": 15.1, "100 eV": 14.1, "200 eV": 10.6, "500 eV": 5.9, "1000 eV": 3.51}, "its_peak": {"eV": 62, "Å²": 15.2}, "BEB_rate_coefficient_for_Maxwellian_electrons_m³_per_s": {"kT = 2 eV": 7e-16, "kT = 3 eV": 4.6e-15, "kT = 5 eV": 2.6e-14, "kT = 10 eV": 1.2e-13}, "agreement": "Its first level, at 7.64 eV, is 6% above ωB97M-V's vertical ionisation energy. Its peak is 9% above that on Hartree–Fock's levels, and its rate at kT = 3 eV is 3% above theirs."}, "in_ωB97M-V": {"dipole_moment_D": 1.26, "mean_polarisability_Å³": 13.6}, "atoms_in_ωB97X-D3(BJ)_Å": "Si 0.000 0.000 0.000; C 1.668 -0.831 -0.255; H 1.593 -1.924 -0.143; H 2.407 -0.462 0.473; H 2.054 -0.617 -1.267; C 0.156 1.863 -0.207; H 0.868 2.282 0.522; H -0.814 2.365 -0.067; H 0.525 2.108 -1.218; Si -1.666 -0.910 -1.335; H -2.970 -0.261 -1.029; H -1.789 -2.370 -1.066; H -1.408 -0.740 -2.797", "run_times": ["ωB97X-D3(BJ) relaxations of a neutral species, with its vibrations, and its single points in four functionals and with spin–orbit coupling, and its ions at that structure, its Hartree–Fock orbitals and its dipole in small fields, in PySCF (13 atoms): 591 s on 4 vCPUs (AMD EPYC).", "ωB97X-D3(BJ) single points of a neutral and its cation, with the neutral's Hartree–Fock orbitals and G0W0 levels, in PySCF (13 atoms): 39 s on 4 vCPUs (AMD EPYC)."]}